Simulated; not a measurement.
{"formula": "MgHf3Pd12", "space_group": "P4/mmm", "property": "relaxed structure and formation energy", "method": {"name": "r²SCAN", "program": "dft", "known_error": "On alloys and other crystals with few anions or none in our tests, it missed measured formation enthalpies by 0.05 eV per atom and volumes by 1.5% on average. Its competing phases and elements may have used any of our builds. Put on one zero, their energies agreed within 0.13 meV per atom in nine of ten, but about one magnetic run in fifty ended in another state."}, "notes": ["A learned potential took the relaxation's first steps, and DFT finished it. No distortion of lower symmetry was looked for, except any that an order of spins or orbitals brings, so the crystal may be unstable against one.", "The values with spin–orbit coupling rest on a further run, with no atom moved. All the others leave it out.", "The hull is built from a list of measured and predicted phases of these elements, in the same method. Most of those were relaxed by a learned potential and then loosely by DFT, which in a few left the potential's cell as it was.", "In our tests the cohesive energies of 22 transition metals missed by 0.4 eV per atom on average, and a compound carries its elements' errors in proportion.", "The states at the Fermi level are averaged over about 0.1 eV.", "A label such as Hf1 counts that element's sites, in the structure's order.", "The formation energy is relative to hcp Mg, hcp Hf and fcc Pd (ferromagnetic in r²SCAN, unlike the real metal; the moments lower that metal by about 10 meV per Pd atom).", "Our list of phases has no other structure of this formula, so none was compared."], "structure": {"cell": {"a": 3.973, "c": 15.878}, "sites": [["Mg", "1a", 0, 0, 0], ["Hf", "1b", 0, 0, 0.5], ["Hf", "2g", 0, 0, 0.2444], ["Pd", "1c", 0.5, 0.5, 0], ["Pd", "1d", 0.5, 0.5, 0.5], ["Pd", "2h", 0.5, 0.5, 0.2512], ["Pd", "4i", 0, 0.5, 0.1261], ["Pd", "4i", 0, 0.5, 0.3754]], "relaxed_in": "r²SCAN", "before_relaxation": {"source": "a calculated one from the Alexandria database", "space_group": "P4/mmm", "cell": {"a": 4.011, "c": 15.939}, "sites": [["Mg", "1a", 0, 0, 0], ["Hf", "1b", 0, 0, 0.5], ["Hf", "2g", 0, 0, 0.2444], ["Pd", "1c", 0.5, 0.5, 0], ["Pd", "1d", 0.5, 0.5, 0.5], ["Pd", "2h", 0.5, 0.5, 0.2512], ["Pd", "4i", 0, 0.5, 0.126], ["Pd", "4i", 0, 0.5, 0.3753]]}}, "values": {"formation_energy_eV_per_atom": -0.803, "energy_above_hull_meV_per_atom": 0, "cohesive_energy_eV_per_atom": 5.18, "band_gap_eV": 0.0, "states_at_fermi_level_per_eV_per_atom": 0.29, "unenhanced_sommerfeld_coefficient_mJ_per_K2_per_mol_of_atoms": 0.68, "density_g_per_cm3": 12.17, "volume_Å3_per_atom": 15.67, "magnetic_order": "none", "formation_energy_with_spin_orbit_eV_per_atom": -0.801, "band_gap_with_spin_orbit_eV": 0.0, "states_at_fermi_level_with_spin_orbit_per_eV_per_atom": 0.3, "dimensions_of_bonding": 3, "is_polar": false, "nearest_neighbours_Å": {"Hf–Pd": 2.73, "Pd–Pd": 2.8, "Mg–Pd": 2.81}, "neighbours": {"Mg": "12 Pd (4 at 2.81 and 8 at 2.82 Å) [cuboctahedron]", "Hf1 and Hf2": "12 Pd at 2.73 to 2.88 Å [cuboctahedron]", "Pd1": "4 Mg at 2.81 Å and 8 Pd at 2.82 Å [cuboctahedron]", "Pd2, Pd3 and Pd5": "8 Pd at 2.80 to 2.81 Å and 4 Hf at 2.80 to 2.88 Å [cuboctahedron]", "Pd4": "2 Hf at 2.73 Å, 8 Pd (6 at 2.81 and 2 at 2.82 Å) and 2 Mg at 2.82 Å [cuboctahedron]"}, "shortest_distances_of_other_pairs_Å": {"Mg–Hf": 3.88, "Mg–Mg": 3.97, "Hf–Hf": 3.97}, "lowest_mixture_of_other_formulas": [{"formula": "MgHf4Pd15", "space_group": "P4/mmm", "share_of_atoms": 0.625, "formation_energy_eV_per_atom": -0.821, "structure_is_by_analogy": true}, {"formula": "MgHf2Pd9", "space_group": "P4/mmm", "share_of_atoms": 0.375, "formation_energy_eV_per_atom": -0.768, "structure_is_from": "Alexandria"}], "energy_above_that_mixture_meV_per_atom": -2}, "notes_on_the_results": {"notes": ["The relaxed crystal is itself among the listed phases, one from Alexandria.", "No lower state came from starting with parallel spins."]}, "run_times": {"relaxation_and_ground_state": ["The learned potential PET-MAD, first guess at the structure, which DFT may not use (16 atoms): 9 s on 4 vCPUs (AMD EPYC).", "r²SCAN single point, 2 runs (16 atoms): 19 s (32 k-points, spin-polarised) and 23 s (243 k-points, light settings) on 4 vCPUs (Intel Xeon).", "r²SCAN single point, 3 runs (16 atoms): from 13 s (243 k-points, spin-polarised, light settings) to 18 s (864 k-points) on 16 vCPUs (Intel Xeon), summing to 48 s.", "r²SCAN relaxation (16 atoms, 196 k-points, 4 steps): 13 s on 16 vCPUs (Intel Xeon).", "r²SCAN single point with band energies (16 atoms, 196 k-points, bands at 111 k-points): 12 s on 16 vCPUs (Intel Xeon).", "r²SCAN single point with density of states (16 atoms, 98 k-points, 784-point k-mesh for the density of states): 11 s on 16 vCPUs (Intel Xeon).", "r²SCAN+SOC single point with density of states (16 atoms, 98 k-points, 784-point k-mesh for the density of states): 53 s on 16 vCPUs (Intel Xeon).", "Together these used 40 vCPU-minutes."]}}